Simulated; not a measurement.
{"formula": "Ba3AgIn", "space_group": "Cmcm", "property": "orbital make-up of the electronic states", "method": {"name": "r²SCAN+rVV10, with Löwdin's projections of the states", "program": "our DFT code", "known_error": "In our tests on 61 crystals, our DFT code and VASP agreed within 0.05 eV on a centre and 1 point on a share nine times in ten, but another choice of orbitals often changes a share by 10 to 60% of itself, and typically moves a centre by 0.1 eV, or by 0.3 for an early metal's d and 0.7 for a metal's p."}, "notes": ["Our DFT code projects the states on free atoms' orbitals, made orthogonal by Löwdin's method, and our own script averages over energy, so counts and shares are approximate."], "caution": "Some of these results are doubtful; see the notes after them.", "values": {"filled_shells": null, "shares_at_the_fermi_level_percent": null}, "structure": {"cell": {"a": 5.962, "b": 23.367, "c": 5.941}, "sites": [["Ba", "4c", 0, 0.0785, 0.25], ["Ba", "4c", 0, 0.2494, 0.25], ["Ba", "4c", 0, 0.4184, 0.25], ["Ag", "4c", 0, 0.6634, 0.25], ["In", "4c", 0, 0.8403, 0.25]], "relaxed_in": "r²SCAN+rVV10", "starting_structure": "a calculated one from the Alexandria database"}, "ground_state": {"method": "r²SCAN+rVV10", "program": "our DFT code", "energy_above_hull_meV_per_atom": 53, "magnetic_order": "antiferromagnetic"}, "notes_on_the_results": {"notes": ["A run for this analysis departs from the ground state's: a moment differs by 0.16 μB. So one of the two isn't converged, or they are in different states. For that reason its figures, which follow, don't count as the crystal's values. Filled states per atom, of the shells that this analysis covers, with their centre, and in brackets their mean energies around the 10% and the 90% mark: Ba 5p, 6.0 electrons at −14.19 eV (−14.59 to −13.81); Ag 4d, 9.9 electrons at −4.44 eV (−4.50 to −4.33); In 5s, 1.7 electrons at −4.97 eV (−5.32 to −3.36); In 5p, 3.2 electrons at −0.75 eV (−4.35 to −0.14). Energies are from the Fermi level, and states are counted down to −12 eV, or −17 for Ba 5p, In 5s and In 5p. A shell may have gaps between its marks, and a little weight in a distant band can pull either one far out.", "A run for this analysis departs from the ground state's: a moment differs by 0.16 μB. So one of the two isn't converged, or they are in different states. For that reason its figures, which follow, don't count as the crystal's values. States at the Fermi level, per eV and per atom of each element: Ba 5d 0.657, Ag 4d 0.049, In 5s 0.019 and In 5p 1.121. So the states there are 53% Ba 5d, 1% Ag 4d, 1% In 5s, 30% In 5p and 15% in other orbitals. The d shell of Ba is wide enough to take in part of its neighbours' states, so its share can be too high. All the states, of both spins, per eV and atom: 0.741 at the Fermi level. Below it they average 1.021 over 0.3 eV and 0.777 over 1.5 eV, and above it 0.726 and 0.916. Within 1.5 eV of the Fermi level, and averaged over about 0.1 eV, that density is highest (1.60) at +1.40 eV. It is lowest (0.18) at the lower end of that range.", "The remaining notes are on the crystal's structure and ground state.", "Only some starts reach its moments, and DFT often gives such a metal moments that the real one lacks, so this one's may not be real."]}, "run_times": {"this_property": ["Our DFT code, r²SCAN+rVV10 single point with density of states, 8 runs (20 atoms, 363-point k-mesh for the density of states, spin-polarised): from 4.5 min (108 k-points) to 6.3 min (243 k-points) on 16 vCPUs, summing to 44 min.", "Of these, the runs added for the analysis of the shells (methods run: r²SCAN+rVV10) used 5.9 vCPU-hours.", "Of these, the runs added for the analysis of the Fermi level (methods run: r²SCAN+rVV10) used 5.8 vCPU-hours.", "A calculation may also rest on runs that weren't added for it."]}}